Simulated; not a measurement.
{"formula": "Hg2OsF8", "space_group": "P-1", "property": "magnetic ground state among collinear orders", "method": {"name": "r²SCAN", "program": "dft", "known_error": "On insulators without a U in our tests, it told rightly whether a magnet has a net moment or is an antiferromagnet in 124 of 135, missed measured ordered moments by 0.4 μB on average, and gave an order to 9 of 22 that really have none. Its competing phases and elements may have used any of our builds. Put on one zero, their energies agreed within 0.13 meV per atom in nine of ten, but about one magnetic run in fifty ended in another state."}, "notes": ["The moments are spins alone, and a site's is that within a sphere whose radius is about 0.4 of its atom's shortest bond. That holds only a third to three quarters of a 4d or 5d ion's spin.", "A label such as F1 counts that element's sites, in the structure's order.", "The values with spin–orbit coupling rest on a further run, with no atom moved and the spins started along c. All the others leave it out.", "The magnetic orders were compared without spin–orbit coupling, which is strong on Os, and can change which is lowest."], "caution": "Some of these results are doubtful; see the notes after them.", "values": {"magnetic_order": "antiferromagnetic", "kind_of_order_is_decided_in_this_method": true, "net_moment_μB_per_formula_unit": 0.0, "site_moments_μB": {"Os": [1.0, -1.0], "F1": [0.03, -0.03], "F2": [0.04, -0.04], "F3": [0.12, -0.12]}, "with_spin_orbit": {"sizes_of_spin_moments_μB": {"Os": 0.96}}, "without_it_on_the_same_k_points": {"sizes_of_spin_moments_μB": {"Os": 1.0}}, "list_of_orders": [{"order": "the ground state's order (spins opposed in all of the Os–Os pairs at 4.54 Å, none at 5.80 Å and none at 6.62 Å)", "energy_meV_per_magnetic_atom": -3.2}, {"order": "spins opposed in all of the Os–Os pairs at 4.54 Å, none at 5.80 Å and all at 6.62 Å", "energy_meV_per_magnetic_atom": -2.3}, {"order": "spins opposed in all of the Os–Os pairs at 4.54 Å, all at 5.80 Å and none at 6.62 Å", "energy_meV_per_magnetic_atom": -0.6}, {"order": "parallel spins", "energy_meV_per_magnetic_atom": 0}]}, "structure": {"cell": {"a": 4.536, "b": 5.797, "c": 6.624, "alpha": 72.04, "beta": 83.4, "gamma": 77.36}, "sites": [["Hg", "2i", 0.1877, 0.6382, 0.6449], ["Os", "1a", 0, 0, 0], ["F", "2i", 0.1036, 0.986, 0.2843], ["F", "2i", 0.251, 0.6946, 0.9644], ["F", "2i", 0.2953, 0.1905, 0.8654], ["F", "2i", 0.288, 0.4115, 0.4122]], "relaxed_in": "r²SCAN", "starting_structure": "a calculated one from the Alexandria database"}, "ground_state": {"method": "r²SCAN", "program": "dft", "energy_above_hull_meV_per_atom": 26}, "notes_on_the_results": {"notes": ["By their coarse meshes of k-points, the list's energies can be several meV off.", "Spins are opposed in all of the Os–Os pairs at 4.54 Å and in none at 5.80 Å. The spins form alternating (100) layers, 4.4 Å apart.", "This is the lowest state found from nine collinear starts. The list's distances and energies, per Os, are from rougher runs with fewer k-points, on the structure relaxed from parallel spins. With the two compared states relaxed and with the full k-points, this state lies 3.2 meV per Os below parallel spins. The list leaves out further states, from +0.2 up.", "Without a U, the gap in r²SCAN of a compound with moments on an open d shell can be several times too narrow.", "By the formula's charges, its Os has four 5d electrons, and in an octahedron spin–orbit coupling usually leaves such an ion with no moment (J = 0). So the real crystal may well have no moments on Os, and no order of them. In our tests K₂OsBr₆ and Ba₂YIrO₆ kept their moments even with the coupling, though both are really non-magnetic (Warzanowski et al., doi:10.1103/PhysRevB.108.125120, 2023; and Hammerath et al., arXiv:1707.06027, 2017)."]}}